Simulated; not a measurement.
{"formula": "Cd2SnSiAs4", "space_group": "I-42m", "property": "electric field gradients and quadrupole couplings", "method": {"name": "r²SCAN+rVV10", "program": "dft", "known_error": "In our tests on 74 crystals, 83 quadrupole couplings of various elements lay typically 10% from the measured ones, and within 25% four times in five, though small ones can be far off."}, "notes": ["The gradients are for atoms at rest. Vzz is the tensor's principal value of largest size. A coupling is the size of eQVzz/h, for the isotope's tabulated quadrupole moment Q (Stone, IAEA, INDC(NDS)-0833, 2021).", "Spin–orbit coupling is left out, which can move the gradients at and beside Sn. In our tests it moved some heavy elements' by next to nothing, and Bi's in Bi₂Se₃ by over half."], "caution": "Some of these results are doubtful; see the notes after them.", "values": {"sites": {"Cd": {"Vzz_1e21_V_per_m2": -4.89, "asymmetry": 0.0}, "Sn": {"Vzz_1e21_V_per_m2": 4.23, "asymmetry": 0.0}, "Si": {"Vzz_1e21_V_per_m2": -0.14, "asymmetry": 0.0}, "As": {"Vzz_1e21_V_per_m2": -18.8, "asymmetry": 0.73, "Vzz_axis": "at right angles to c", "isotope": "75As", "quadrupole_coupling_size_MHz": 142, "highest_NQR_line_MHz": 76.8}}}, "structure": {"cell": {"a": 5.803, "c": 12.229}, "sites": [["Cd", "4d", 0, 0.5, 0.25], ["Sn", "2a", 0, 0, 0], ["Si", "2b", 0, 0, 0.5], ["As", "8i", 0.2289, 0.2289, 0.3814]], "relaxed_in": "r²SCAN+rVV10", "starting_structure": "a calculated one from the Alexandria database"}, "ground_state": {"method": "r²SCAN+rVV10", "program": "dft", "energy_above_hull_meV_per_atom": 48, "magnetic_order": "none"}, "notes_on_the_results": {"notes": ["By Löwdin's projections, As's p orbital along the axis of Vzz holds 1.61 electrons, and the two across it 1.21 each on average. These counts move charge from anions to cations, so they compare only between sites with like neighbours, and to about 0.03 electron. In our tests such counts followed large changes of a gradient, but not always those of about 10%.", "At Cd, Sn and Si, a coarser mesh of k-points may change the gradient by up to a quarter, or by 0.04 × 10²¹ V/m² where it is small.", "The remaining notes are on the crystal's structure and ground state.", "Another structure of this formula, one from OQMD in space group I-4, lies 46 meV per atom below the crystal.", "The ground state's bands, in r²SCAN+rVV10, touch or overlap only slightly, and that functional can close a real gap."]}, "run_times": {"this_property": ["r²SCAN+rVV10 single point with electric field gradients, 2 runs (8 atoms): 11 s (972 k-points) and 17 s (2,025 k-points) on 16 vCPUs (AMD EPYC).", "r²SCAN+rVV10 single point (8 atoms, 432 k-points): 33 s on 4 vCPUs (AMD EPYC).", "Together these used 9.7 vCPU-minutes."]}}